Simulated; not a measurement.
{"formula": "SrSnVO5", "space_group": "C2/c", "property": "electric field gradients and quadrupole couplings", "method": {"name": "r²SCAN+U (U = 1 eV on V)", "program": "dft", "known_error": "In our tests on 74 crystals, none a known magnet or with a U, 83 quadrupole couplings lay typically 10% from the measured ones, but small ones can be far off, and in four salts with nearly degenerate d orbitals Fe's Mössbauer splittings were mostly 1.6 to 3 times too large."}, "notes": ["The gradients are for atoms at rest. Vzz is the tensor's principal value of largest size. A coupling is the size of eQVzz/h, for the isotope's tabulated quadrupole moment Q (Stone, IAEA, INDC(NDS)-0833, 2021). A site's number counts its element's sites in the structure's order.", "Spin–orbit coupling is left out, which can move the gradients at and beside Sn. In our tests it moved some heavy elements' by next to nothing, and Bi's in Bi₂Se₃ by over half.", "The gradients are those of the magnetic state, whose order, uneven filling of the orbitals or slight distortion can give a site a gradient or an asymmetry that the structure's symmetry forbids. Where it makes a site's atoms differ, the largest is given. An NQR line leaves out the hyperfine field of that order, which would split it.", "The remaining notes are on the crystal's structure and ground state.", "r²SCAN+U can choose the wrong magnetic order, or give one to a crystal that really has none.", "A U can give moments to a compound with one d electron that really has none, as it does the metal SrVO₃, and VO₂, whose ions really pair."], "caution": "Some of these results are doubtful; see the notes after them.", "values": {"sites": {"Sr": {"Vzz_1e21_V_per_m2": 11.9, "asymmetry": 0.27, "isotope": "87Sr", "quadrupole_coupling_size_MHz": 87.6, "highest_NQR_line_MHz": 14.5}, "Sn": {"Vzz_1e21_V_per_m2": -16.1, "asymmetry": 0.24}, "V": {"Vzz_1e21_V_per_m2": -4.74, "asymmetry": 0.85, "Vzz_axis": "along a", "isotope": "51V", "quadrupole_coupling_size_MHz": 5.97, "highest_NQR_line_MHz": 1.18}, "O1": {"Vzz_1e21_V_per_m2": 9.7, "asymmetry": 0.54, "isotope": "17O", "quadrupole_coupling_size_MHz": 6.0, "highest_NQR_line_MHz": 1.71}, "O2": {"Vzz_1e21_V_per_m2": 5.02, "asymmetry": 0.34, "isotope": "17O", "quadrupole_coupling_size_MHz": 3.11, "highest_NQR_line_MHz": 0.913}, "O3": {"Vzz_1e21_V_per_m2": 4.61, "asymmetry": 0.26, "isotope": "17O", "quadrupole_coupling_size_MHz": 2.86, "highest_NQR_line_MHz": 0.846}}}, "structure": {"cell": {"a": 6.817, "b": 9.485, "c": 7.347, "beta": 111.8}, "sites": [["Sr", "4e", 0, 0.332, 0.25], ["Sn", "4a", 0, 0, 0], ["V", "4e", 0, 0.6808, 0.25], ["O", "4e", 0, 0.0769, 0.25], ["O", "8f", 0.1003, 0.2029, 0.6107], ["O", "8f", 0.1787, 0.4372, 0.9215]], "relaxed_in": "r²SCAN+U (U = 1 eV on V)", "starting_structure": "a calculated one from the Alexandria database"}, "ground_state": {"method": "r²SCAN+U", "program": "dft", "energy_above_hull_meV_per_atom": 54, "magnetic_order": "antiferromagnetic"}, "notes_on_the_results": {"notes": ["By Löwdin's projections, V's d orbitals hold 3.24 electrons, and dxy + dx²−y² − (dxz + dyz)/2 − dz² is −0.54, with z along the axis of Vzz. These counts move charge from anions to cations, so they compare only between sites with like neighbours, and to about 0.03 electron. A positive imbalance makes Vzz more positive, but uneven p orbitals, which aren't counted, often outweigh it.", "Where the asymmetry is near 1, Vzz's sign and axis say little.", "The remaining notes are on the crystal's structure and ground state.", "The electrons with a U may settle in several states, and this is the lowest that a search found in this cell."]}, "run_times": {"this_property": ["r²SCAN+U single point with electric field gradients (16 atoms, 175 k-points, spin-polarised): 40 s on 16 vCPUs (AMD EPYC).", "r²SCAN+U single point (16 atoms, 175 k-points, spin-polarised): 48 s on 16 vCPUs (AMD EPYC).", "Together these used 23 vCPU-minutes."]}}